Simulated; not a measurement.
{"material": "amorphous Sn₆₇Si₂₅W₈ oxide", "nominal_atomic_percent": {"O": 67.53, "Si": 8.12, "Sn": 21.75, "W": 2.6}, "how_its_cells_were_made": "The learned potential PET-MAD-S 1.6 cooled 6 melts of about 101 atoms (starting temperature 3400 to 3800 K) at 76 to 83 K/ps, with its pressure corrected to DFT's, to 45% of their starting temperature, and then to 300 K in a few ps. VASP, in r²SCAN+rVV10 without spin, then relaxed each glass's atoms and volume at 0 K. Springs kept the hot anions from pairing. So fast a quench leaves more disorder than a real glass has, and the composition may really crystallise or unmix.", "cell": "Number 2 of 6. One cell's values scatter about the glass's.", "atoms_in_the_cell": {"O": 66, "Si": 8, "Sn": 22, "W": 2}, "structure": {"method": "A learned potential's quench, last relaxed in r²SCAN+rVV10 by our DFT code.", "cubic_cell_side_angstrom": 10.798, "positions_angstrom": {"O": [[0.54, 4.55, 3.57], [7.53, 6.11, 7.02], [2.19, 4.97, 6.22], [9.25, 9.81, 2.65], [7.04, 9.0, 3.9], [10.74, 5.33, 8.38], [4.51, 6.96, 10.77], [1.99, 6.84, 0.39], [3.16, 5.92, 2.44], [9.2, 3.82, 9.7], [9.57, 7.7, 7.82], [5.11, 2.34, 2.56], [0.14, 7.53, 2.13], [0.78, 7.72, 6.59], [5.86, 5.16, 1.91], [10.43, 8.93, 4.72], [6.34, 4.8, 5.41], [10.25, 2.74, 1.92], [0.38, 0.72, 3.24], [0.3, 10.6, 0.95], [8.57, 8.98, 6.16], [2.26, 8.86, 3.02], [3.19, 0.95, 10.13], [8.89, 3.72, 5.64], [7.97, 1.19, 3.13], [2.22, 1.61, 7.24], [9.75, 0.77, 5.56], [10.52, 2.31, 7.28], [2.18, 3.93, 9.23], [6.74, 7.94, 1.4], [4.08, 4.27, 0.03], [5.75, 8.39, 7.11], [4.89, 10.5, 4.7], [9.96, 10.15, 9.49], [3.37, 8.9, 6.69], [7.52, 7.07, 9.47], [4.89, 2.2, 5.54], [8.36, 1.31, 8.74], [2.15, 7.23, 8.72], [4.74, 8.35, 3.05], [7.14, 0.75, 5.77], [5.01, 0.19, 7.26], [4.4, 3.4, 7.79], [7.38, 9.72, 8.98], [0.43, 1.71, 9.94], [3.01, 7.15, 4.91], [1.61, 9.89, 9.64], [0.54, 10.25, 7.38], [8.3, 5.06, 3.37], [2.52, 3.03, 1.79], [7.19, 3.19, 7.65], [1.95, 10.54, 5.17], [3.33, 9.51, 0.78], [1.56, 2.36, 5.04], [8.35, 5.77, 0.56], [10.48, 7.46, 10.25], [7.73, 2.99, 0.97], [3.57, 4.08, 4.22], [6.38, 4.75, 9.55], [4.28, 6.04, 7.97], [5.76, 1.92, 10.31], [10.78, 5.19, 0.77], [8.23, 0.47, 0.34], [4.19, 9.41, 9.11], [9.42, 6.54, 5.37], [5.92, 10.37, 1.79]], "Si": [[4.65, 9.45, 7.58], [6.22, 8.97, 2.51], [9.99, 7.96, 5.99], [5.46, 0.75, 5.78], [0.44, 0.15, 10.19], [8.41, 10.72, 9.6], [0.41, 6.75, 0.78], [3.24, 10.16, 10.15]], "Sn": [[3.47, 9.17, 4.58], [6.49, 1.42, 1.63], [0.5, 8.43, 8.57], [7.38, 2.97, 9.72], [7.55, 8.13, 7.77], [8.41, 10.26, 4.51], [4.24, 4.06, 2.2], [8.55, 1.98, 6.75], [6.4, 6.29, 0.37], [1.16, 2.64, 3.09], [2.71, 6.85, 6.86], [0.38, 9.37, 2.91], [9.54, 0.86, 1.9], [9.2, 5.95, 9.46], [2.15, 5.49, 4.13], [5.94, 4.85, 7.53], [0.26, 3.41, 8.86], [3.15, 5.76, 9.8], [3.22, 3.12, 6.04], [9.14, 4.36, 1.66], [3.92, 2.68, 9.65], [3.46, 7.73, 1.6]], "W": [[0.92, 0.77, 6.23], [8.1, 5.21, 5.16]]}}, "density": {"method": "The volume that VASP's r²SCAN+rVV10 gave after the learned potential's quench.", "known_error": "It was 4% from the measured density (root mean square) in 45 oxide glasses and dense films.", "g_per_cm3": 5.62}, "thermal_conductivity": {"method": "Calculated by the harmonic theory of Allen and Feldman, in r²SCAN+rVV10 without spin, by our plane-wave PAW DFT code. That relaxed the cell's atoms again at its volume, to 0.003 eV/Å, and found its force constants by perturbation theory, at 500 eV and Γ. They were interpolated to 4×4×4 wavevectors, with the long-ranged forces of the Born charges. A mode's diffusivity sums its couplings to the others by the heat flux, and we gave that sum's delta function a Gaussian's standard deviation of 1.2 meV, which is four spacings of the lower half of the modes. The modes have Bose–Einstein statistics, and the structure is frozen at every temperature. Anharmonicity, the long free paths of sound waves, any electrons' heat and a film's interfaces are left out.", "known_error": "It usually reads low, and it failed its check on films. For about 55 bulk oxide glasses at room temperature, it gave a median 0.8 of the measured value, and 0.65 to 1.1 for eight in ten. About a quarter of those were measured as diffusivities, which we multiplied by our own heat capacities. For 19 oxide and nitride films the median was 0.8 too, but that range was 0.5 to 1.6, and it predicted the changes between one laboratory's films no better than assuming none. In–Zn and In–Ga–Zn oxides read 0.45 to 0.75, and no oxide of Hf or Zr could be checked. Other temperatures are nearly unchecked, and the cold values can be much lower still, as Si₃N₄'s was at 100 K.", "at_300_k_w_per_m_k": 0.731, "along_x_y_and_z_at_300_k_w_per_m_k": [0.689, 0.741, 0.763], "by_temperature_w_per_m_k": {"100 K": 0.409, "150 K": 0.541, "200 K": 0.629, "250 K": 0.689, "300 K": 0.731, "400 K": 0.785, "500 K": 0.815, "600 K": 0.833}}, "dielectric_response": {"method": "Perturbation theory in r²SCAN+rVV10 by our DFT code, on a shifted 2×2×2 mesh, with the ions' part from the harmonic modes at Γ. One soft mode can dominate that part in a cell.", "known_error": "These weren't themselves checked against measurements. In 356 oxide cells both constants were a median 2% above those of a method in VASP, whose static constant erred by about 25% against measured oxides. That one was 1.6 to 1.8 times too high for five of nine films with much La or Zr, and only 0.4 to 0.6 of the four highest measured constants, those of Nb₂O₅, SrTa₂O₆, LaLuO₃ and a bismuth borate.", "electronic_dielectric_constant": 3.75, "static_dielectric_constant": 11.9, "mean_born_charges_e": {"O": -1.98, "Si": 3.52, "Sn": 4.14, "W": 5.66}}, "run_times": ["r²SCAN+rVV10 relaxation, perturbation theory with a field and Allen–Feldman sums in our DFT code (98 atoms): 554 s on 16 vCPUs (AMD EPYC)."]}